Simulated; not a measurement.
{"step": "SiBrCH3* → CH3* + SiBr*", "face": "hexagonal MoSi₂(10-11)", "about": "Part of a network of reactions for the thermal atomic layer deposition of MoSi2 on itself. The slab was cut from the crystal at rev-vdW-DF2's lattice (a = 4.612, c = 6.600 Å), and is 6.8 Å thick, with its lowest 45% of atoms held and Si outermost. In rev-vdW-DF2 it had the lowest surface energy, by only 0.7%, of 24 endings of 6 low-index faces that aren't polar, each in its smallest cell, at chemical potentials midway between those of the film's equilibria with its two neighbouring solids. In rev-vdW-DF2's tests of this slab with Cl, CO and an adatom, a finer k-mesh than the energies' moved an energy of adsorption by up to 0.02 eV (1.5%), a wider cell (where the site was the same) by 0.02 eV (1.3%), and more held layers by 0.03 eV (2.0%), where the percentages are of those energies' mean size. The solid MoSi2 of a cycle's reactions is the usual form, against which this one's static energy is +0.028 eV an atom in rev-vdW-DF2. The film is taken to be this form of the crystal, though it may grow in another, or be amorphous.", "method": "Plane-wave PAW DFT in our DFT code. rev-vdW-DF2 made the structures and vibrations, from starts that learned potentials proposed, and r²SCAN+rVV10, optB88-vdW and RPBE are single points on those structures. optB88-vdW is close kin to rev-vdW-DF2, so their agreement shows little, and RPBE has no dispersion, so it binds large fragments too weakly. A star marks what is adsorbed. Each fragment is alone in its cell on a clean face, where a film that grows is crowded and rough. Energies are electronic, with no zero-point energy unless they say so. The slab is Mo18Si42, with its lowest 27 atoms held, in a cell of 1.07 nm² by 22.5 Å, with a dipole correction. Its k-mesh is 2×2 shifted for structures and 3×3 for energies, which are extrapolated from a Gaussian smearing of 0.2 eV. Each energy had a search for lower electronic states. rev-vdW-DF2's also tested for a magnet, and the other methods have spin only where it found one. Wavenumbers are with the slab held still, so by the reduced mass the stretch of a bond to one of its atoms is too low, by up to about half where that atom is much the lighter. Reactants and products are each at their lowest found, and apart, from runs that aren't among those timed here. Atoms count as bonded within 1.22 times the sum of their covalent radii plus 0.1 Å, and hollows of different stacking aren't told apart.", "search": "The learned potential PET-MAD began 18 scans and 40 guesses with the bonds half made, and refined the lowest, which it also tried at 24 other places. Another learned potential climbed from 32 copies of the lowest tops. DFT tried 2 of the lowest paths, and a lower one may exist. Moves between sites and conformers are taken to be faster than the step. One calculator jumped between all these structures, which is the likely cause of any warning on its trajectory's energy.", "known_errors": ["Against 15 barriers of small molecules on Ru, Rh, Ir and NiAl, derived from measurements (three are those of functionals that match molecular beams, one of them RPBE), the mean absolute error was 0.41 eV (46% of the mean size) in rev-vdW-DF2, 0.50 (55%) in r²SCAN+rVV10, 0.35 (39%) in optB88-vdW and 0.16 (18%) in RPBE. On average rev-vdW-DF2 put the 7 from the gas 0.56 eV (77%) too low, the 5 splittings on the surface 0.29 eV (31%) too low and the 3 recombinations 0.28 eV (22%) too high. In rev-vdW-DF2, 29 differences between them of over 0.2 eV (0.87 on average) were 58% off, and 86% had the right sign. So rev-vdW-DF2 missed our pass mark (0.2 eV and 25%, with differences under 50% off and 85% right in sign). RPBE met it. Trends between faces are barely tested. No measured case had a halogen, a precursor or a large ligand, or was on Mo or a silicide.", "A random 162 steps were searched again on PET-MAD alone, about three times as hard and from another seed. In rev-vdW-DF2 its top was over 0.1 eV lower (about 14% of a typical barrier) in 24, and that much higher in 11. Only 10 of the lower ones were converged saddles that lead to the products, and those were at most 0.5 eV lower.", "As a test of the program alone, VASP made r²SCAN+rVV10 single points on the same structures for 1099 steps of smaller fragments without spin. Its barriers differed from our DFT code's by a mean 0.004 eV (0.6% of their mean size), and by at most 0.03."], "outcome": "The top is a saddle that was converged on DFT's forces, with a negative curvature along its mode. DFT relaxations from its two sides gave the structures before and after it. Those could stop at 0.05 eV/Å, so either may be a shelf and no true minimum.", "top_above_the_reactants_eV": {"rev-vdW-DF2": 1.18, "r²SCAN+rVV10": 1.19, "optB88-vdW": 1.25, "RPBE": 1.19, "range": "0.07 eV, 6% of their mean size (0.07 eV without RPBE)"}, "reaction_energy_eV": {"rev-vdW-DF2": -0.17, "r²SCAN+rVV10": -0.25, "optB88-vdW": -0.06, "RPBE": -0.25, "range": "0.19 eV, 104% of their mean size (0.19 eV without RPBE)", "signs": "agree"}, "rates": {"about": "By transition-state theory, at kT/h over the highest in free energy of the top and the two sides, with no tunnelling, diffusion or count of equivalent paths. Where two fragments meet, a constant is per site, and is to be multiplied by both coverages. The adsorbate's atoms vibrate harmonically on a rigid slab, with imaginary modes and those under 50 cm⁻¹ raised to that, which understates the entropy of what is loosely bound.", "°C": [200, 300, 400], "forward": {"rev-vdW-DF2_zero_point_change_to_the_top_eV": -0.04, "rev-vdW-DF2_prefactor_over_the_top_at_300_°C_per_s": "3.0e+12", "log10_rate_constant_per_s": {"rev-vdW-DF2": [0.3, 2.5, 4.0], "r²SCAN+rVV10": [0.2, 2.4, 3.9], "optB88-vdW": [-0.4, 1.9, 3.5], "RPBE": [0.3, 2.4, 3.9], "range": [0.7, 0.6, 0.5], "range_without_RPBE": [0.7, 0.6, 0.5]}}, "backward": {"rev-vdW-DF2_zero_point_change_to_the_top_eV": -0.03, "rev-vdW-DF2_prefactor_over_the_top_at_300_°C_per_s": "2.0e+12", "log10_rate_constant_per_s": {"rev-vdW-DF2": [-1.8, 0.6, 2.4], "r²SCAN+rVV10": [-2.7, -0.1, 1.8], "optB88-vdW": [-1.3, 1.1, 2.8], "RPBE": [-2.7, -0.1, 1.8], "range": [1.4, 1.2, 1.0], "range_without_RPBE": [1.4, 1.2, 1.0]}}}, "in_rev-vdW-DF2": {"apart": {"SiBrCH3*": "Si to 1 Mo and 1 Si", "CH3*": "C to 1 Si", "SiBr*": "Si to 2 Mo and 3 Si"}, "along_the_path": {"before": {"eV_against_the_top_on_the_structures_mesh": -0.86, "parting_C1–Si5_Å": 1.88, "bonded": "Si to 1 Mo and 1 Si"}, "top": {"eV_against_the_top_on_the_structures_mesh": 0.0, "parting_C1–Si5_Å": 2.2, "bonded": "C to 1 Si; Si to 1 Mo and 2 Si"}, "after": {"eV_against_the_top_on_the_structures_mesh": -0.97, "parting_C1–Si5_Å": 3.89, "bonded": "C to 1 Si; Si to 1 Mo and 3 Si"}}, "at_the_top": {"bonds_to_the_slab_Å": {"C1–Si(s)": [2.18], "Si5–Si(s)": [2.37, 2.55], "Si5–Mo(s)": [2.42]}, "own_bonds_Å": {"C1–H2": 1.1, "C1–H3": 1.1, "C1–H4": 1.1, "C1–Si5": 2.2, "Si5–Br6": 2.25}, "bader_charge_e": -0.31, "bader_charges_e": {"C1": -0.75, "H2": 0.06, "H3": 0.08, "H4": 0.06, "Si5": 0.88, "Br6": -0.63}, "work_function_eV": {"clean": 5.07, "with_it": 4.75}, "d_band_centre_of_the_bonded_atoms_when_clean_eV": -0.1, "largest_move_of_a_slab_atom_Å": 0.57, "wavenumbers_cm-1": "231i 38 56 118 128 177 243 274 354 466 590 693 1190 1350 1366 2899 2946 3030", "structure_Å": "C1 0.00 0.00 1.62; H2 -0.37 -0.76 2.32; H3 1.04 -0.29 1.37; H4 0.14 0.98 2.11; Si5 -1.98 0.72 1.01; Br6 -2.86 0.59 3.08; Si(s) -0.30 -0.46 -0.49; Mo(s) -2.71 0.18 -1.23; Si(s) -1.49 2.89 0.18"}}, "run_times": ["a search for a fragment's poses with the learned potential PET-MAD (66 atoms): 280 s on 16 vCPUs (Intel Xeon).", "a search for a step's saddles with the learned potential PET-MAD (66 atoms): 1,611 s on 16 vCPUs (Intel Xeon).", "rev-vdW-DF2 search for a saddle and its ends in our DFT code, with the learned potential PET-MAD choosing the steps (66 atoms): 463 s on 16 vCPUs (Intel Xeon).", "rev-vdW-DF2 relaxation of a slab in our DFT code (60 atoms): 35 s on 16 vCPUs (Intel Xeon).", "rev-vdW-DF2 single point on a slab in our DFT code, with a search for lower electronic states, 3 runs (60 to 66 atoms): 17 to 202 s each on 16 vCPUs (AMD EPYC).", "r²SCAN+rVV10 single point on a slab in our DFT code, with a search for lower electronic states, 2 runs (60 to 66 atoms): 61 to 277 s each on 16 vCPUs (AMD EPYC, Intel Xeon).", "optB88-vdW single point on a slab in our DFT code, with a search for lower electronic states, 2 runs (60 to 66 atoms): 85 to 101 s each on 16 vCPUs (Intel Xeon).", "RPBE single point on a slab in our DFT code, with a search for lower electronic states, 2 runs (60 to 66 atoms): 34 to 51 s each on 16 vCPUs (Intel Xeon).", "searches for saddles and their ends with a learned potential, and not DFT (66 atoms): 29 s on one shared H100.", "rev-vdW-DF2 force constants of an adsorbate by finite differences in our DFT code (66 atoms): 509 s on 16 vCPUs (Intel Xeon)."]}